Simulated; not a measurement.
{"formula": "NH4B11O16(OH)2", "space_group": "C2/c", "property": "electric field gradients and quadrupole couplings", "method": {"name": "r²SCAN+rVV10", "program": "dft", "known_error": "In our tests on 74 crystals, 83 quadrupole couplings of various elements lay typically 10% from the measured ones, and within 25% four times in five, though small ones can be far off."}, "notes": ["The gradients are for atoms at rest. Vzz is the tensor's principal value of largest size. A coupling is the size of eQVzz/h, for the isotope's tabulated quadrupole moment Q (Stone, IAEA, INDC(NDS)-0833, 2021). A site's number counts its element's sites in the structure's order.", "Our tests had no ²H, and no ¹⁴N in a molecule. Where water or a CH₃, NH₃ or NH₄ group turns, a measured coupling is an average, and can be far smaller.", "The remaining notes are on the crystal's structure and ground state.", "The gap in r²SCAN+rVV10 is typically 20 to 30% too narrow, by our tests."], "structure": {"cell": {"a": 14.177, "b": 9.952, "c": 10.686, "beta": 108.04}, "sites": [["N", "4e", 0, 0.2337, 0.25], ["H", "8f", 0.0586, 0.1742, 0.2994], ["H", "8f", 0.02, 0.2921, 0.1831], ["H", "8f", 0.194, 0.2715, 0.8163], ["B", "4e", 0, 0.862, 0.25], ["B", "8f", 0.0249, 0.2589, 0.9557], ["B", "8f", 0.0967, 0.0864, 0.6032], ["B", "8f", 0.1438, 0.4376, 0.0719], ["B", "8f", 0.2202, 0.022, 0.4891], ["B", "8f", 0.2283, 0.3673, 0.678], ["O", "8f", 0.056, 0.1947, 0.5246], ["O", "8f", 0.06, 0.2267, 0.857], ["O", "8f", 0.0634, 0.3558, 0.0505], ["O", "8f", 0.0669, 0.0519, 0.7065], ["O", "8f", 0.1555, 0.4632, 0.6645], ["O", "8f", 0.1648, 0.0071, 0.5711], ["O", "8f", 0.2072, 0.4268, 0.9987], ["O", "8f", 0.21, 0.1263, 0.4006], ["O", "8f", 0.238, 0.263, 0.7623]], "relaxed_in": "r²SCAN+rVV10", "starting_structure": "a measured one from the Crystallography Open Database"}, "values": {"sites": {"N": {"Vzz_1e21_V_per_m2": -0.57, "asymmetry": 0.48, "isotope": "14N", "quadrupole_coupling_size_MHz": 0.28, "highest_NQR_line_MHz": 0.244}, "H1": {"Vzz_1e21_V_per_m2": 3.13, "asymmetry": 0.02, "isotope": "2H", "quadrupole_coupling_size_MHz": 0.216, "highest_NQR_line_MHz": 0.163}, "H2": {"Vzz_1e21_V_per_m2": 2.85, "asymmetry": 0.01, "isotope": "2H", "quadrupole_coupling_size_MHz": 0.197, "highest_NQR_line_MHz": 0.148}, "H3": {"Vzz_1e21_V_per_m2": 3.74, "asymmetry": 0.07, "isotope": "2H", "quadrupole_coupling_size_MHz": 0.259, "highest_NQR_line_MHz": 0.199}, "B1": {"Vzz_1e21_V_per_m2": -0.32, "asymmetry": 0.33, "Vzz_axis": "at 42° to its shortest bond (to O)", "isotope": "11B", "quadrupole_coupling_size_MHz": 0.316, "highest_NQR_line_MHz": 0.161}, "B2": {"Vzz_1e21_V_per_m2": 2.52, "asymmetry": 0.26, "Vzz_axis": "at 89° to its shortest bond (to O)", "isotope": "11B", "quadrupole_coupling_size_MHz": 2.47, "highest_NQR_line_MHz": 1.25}, "B3": {"Vzz_1e21_V_per_m2": 2.59, "asymmetry": 0.28, "Vzz_axis": "at 88° to its shortest bond (to O)", "isotope": "11B", "quadrupole_coupling_size_MHz": 2.55, "highest_NQR_line_MHz": 1.29}, "B4": {"Vzz_1e21_V_per_m2": 2.68, "asymmetry": 0.09, "Vzz_axis": "at 89° to its shortest bond (to O)", "isotope": "11B", "quadrupole_coupling_size_MHz": 2.63, "highest_NQR_line_MHz": 1.32}, "B5": {"Vzz_1e21_V_per_m2": 2.63, "asymmetry": 0.17, "Vzz_axis": "at 90° to its shortest bond (to O)", "isotope": "11B", "quadrupole_coupling_size_MHz": 2.59, "highest_NQR_line_MHz": 1.3}, "B6": {"Vzz_1e21_V_per_m2": 2.57, "asymmetry": 0.34, "Vzz_axis": "at 89° to its shortest bond (to O)", "isotope": "11B", "quadrupole_coupling_size_MHz": 2.52, "highest_NQR_line_MHz": 1.29}, "O1": {"Vzz_1e21_V_per_m2": 7.66, "asymmetry": 0.53, "isotope": "17O", "quadrupole_coupling_size_MHz": 4.74, "highest_NQR_line_MHz": 1.36}, "O2": {"Vzz_1e21_V_per_m2": 7.86, "asymmetry": 0.29, "isotope": "17O", "quadrupole_coupling_size_MHz": 4.86, "highest_NQR_line_MHz": 1.44}, "O3": {"Vzz_1e21_V_per_m2": 8.76, "asymmetry": 0.41, "isotope": "17O", "quadrupole_coupling_size_MHz": 5.43, "highest_NQR_line_MHz": 1.58}, "O4": {"Vzz_1e21_V_per_m2": 7.94, "asymmetry": 0.19, "isotope": "17O", "quadrupole_coupling_size_MHz": 4.92, "highest_NQR_line_MHz": 1.46}, "O5": {"Vzz_1e21_V_per_m2": 7.94, "asymmetry": 0.49, "isotope": "17O", "quadrupole_coupling_size_MHz": 4.91, "highest_NQR_line_MHz": 1.41}, "O6": {"Vzz_1e21_V_per_m2": 9.34, "asymmetry": 0.69, "isotope": "17O", "quadrupole_coupling_size_MHz": 5.78, "highest_NQR_line_MHz": 1.61}, "O7": {"Vzz_1e21_V_per_m2": 7.72, "asymmetry": 0.62, "isotope": "17O", "quadrupole_coupling_size_MHz": 4.78, "highest_NQR_line_MHz": 1.35}, "O8": {"Vzz_1e21_V_per_m2": 8.43, "asymmetry": 0.37, "isotope": "17O", "quadrupole_coupling_size_MHz": 5.22, "highest_NQR_line_MHz": 1.53}, "O9": {"Vzz_1e21_V_per_m2": 11.2, "asymmetry": 0.32, "isotope": "17O", "quadrupole_coupling_size_MHz": 6.95, "highest_NQR_line_MHz": 2.05}}}, "ground_state": {"method": "r²SCAN+rVV10", "program": "dft", "energy_above_hull_meV_per_atom": 13, "magnetic_order": "none"}, "notes_on_the_results": {"notes": ["By Löwdin's projections, B3's p orbital along the axis of Vzz holds 0.51 electrons, and the two across it 0.61 each on average; B4's p orbital along the axis of Vzz holds 0.48 electrons, and the two across it 0.60 each on average; B5's p orbital along the axis of Vzz holds 0.48 electrons, and the two across it 0.60 each on average. These counts move charge from anions to cations, so they compare only between sites with like neighbours, and to about 0.03 electron. In our tests an imbalance of under 0.2 electron followed the gradient poorly."]}, "run_times": {"this_property": ["r²SCAN+rVV10 single point with electric field gradients (72 atoms, 60 k-points): 34 s on 16 vCPUs (AMD EPYC).", "r²SCAN+rVV10 single point (72 atoms, 60 k-points): 39 s on 16 vCPUs (AMD EPYC).", "Together these used 19 vCPU-minutes."]}}